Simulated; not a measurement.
{"formula": "Rb3PtH5", "space_group": "P4/mbm", "property": "large polarons", "method": {"name": "r²SCAN, by Fröhlich's model and Feynman's solution of it, from the band masses, the Born charges and the vibrations at Γ", "program": "dft", "known_error": "In our tests on six simple semiconductors and halides, the electrons' coupling lay within 20% of the value that follows from measurements in five (listed by Devreese, arXiv:cond-mat/0004497) and was half of it in CuCl (whose measured phonon we took from memory), and holes, edges of d or f bands and compounds of Pb, Bi or Po weren't tested."}, "notes": ["Spin–orbit coupling is left out. Where an edge is made of the levels of Pt, other than s levels, it can change that carrier's mass severalfold, and the other values change with the mass.", "Masses are in electron masses, at the polar phonons' energy from each band edge, and α is the Fröhlich coupling. The model leaves out short-range forces, which can trap a carrier whatever its α.", "Here k is in the reciprocal vectors of the cell that is given.", "The remaining notes are on the crystal's structure and ground state.", "The gap in r²SCAN is typically 20 to 30% too narrow, by our tests."], "caution": "Some of these results are doubtful; see the notes after them.", "structure": {"cell": {"a": 7.733, "c": 5.961}, "sites": [["Rb", "2a", 0, 0, 0], ["Rb", "4h", 0.184, 0.684, 0.5], ["Pt", "2d", 0, 0.5, 0], ["H", "2b", 0, 0, 0.5], ["H", "8k", 0.3921, 0.8921, 0.1928]], "relaxed_in": "r²SCAN", "starting_structure": "a calculated one from the Materials Project"}, "values": {"electron_frohlich_coupling": null, "electron_polaron_binding_meV": null, "electron_polaron_mass_m_e": null, "hole_frohlich_coupling": null, "hole_polaron_binding_meV": null, "hole_polaron_mass_m_e": null, "mean_longitudinal_polar_phonon_meV": null}, "ground_state": {"method": "r²SCAN", "program": "dft", "energy_above_hull_meV_per_atom": 4, "magnetic_order": "none"}, "notes_on_the_results": {"notes": ["A polar vibration is so soft that the coupling depends on small errors in the forces. The lowest polar one lies at 38 cm⁻¹, and its kinetic energy is 86% Rb and 14% Pt. Adding (2.5 meV)² to the square of each vibration's energy changes the coupling by more than our limit of 8%.", "ε∞ is 3.01 and ε₀ is 8.76, and 1/ε∞ − 1/ε₀, as a mean over directions, is 0.218. The longitudinal polar modes that screen most lie between 6 and 93 meV. One mean stands for them only roughly. Of all this, only ε∞ counts as a value.", "Electrons, at a point near k = (0.33, 0.33, 0): the conductivity mass is 0.95, and α uses ⟨√m⟩² = 0.98. Summed over the polar modes, α is 5.95, and with a mean phonon of 25 meV the length √(ħ/2mω) is 12.4 Å. The polaron is bound by 168 meV, and its mass is 6.9. The polaron's binding and mass are unsure, since so strongly coupled a carrier may well trap itself and hop, which a large polaron's model doesn't describe. None of these numbers for the electrons counts as a value, since they rest on that soft vibration.", "Holes, at Z: the conductivity mass is 1.1, and α uses ⟨√m⟩² = 1.1. Summed over the polar modes, α is 6.24, and with a mean phonon of 25 meV the length √(ħ/2mω) is 11.7 Å. The polaron is bound by 179 meV, and its mass is 8.9. The polaron's binding and mass are unsure, since so strongly coupled a carrier may well trap itself and hop, which a large polaron's model doesn't describe. None of these numbers for the holes counts as a value, since they rest on that soft vibration."]}, "run_times": {"this_property": ["r²SCAN DFPT Γ-point phonons, permittivity and Born charges with their ground state (18 atoms, 36 k-points, further k-points of its own for the field's response): 27 s on 16 vCPUs (AMD EPYC).", "r²SCAN single point with band energies, 2 runs (18 atoms, 36 k-points): 7 s (bands at 49 k-points) and 9 s (bands at 92 k-points) on 16 vCPUs (AMD EPYC).", "r²SCAN single point with band energies (18 atoms, 36 k-points, bands at 1 k-point): 11 s on 4 vCPUs (Intel Xeon).", "Together these used 12 vCPU-minutes."]}}